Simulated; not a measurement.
{"material": "amorphous Al₀.₆Zr₀.₄O₁.₄₆N₀.₁₆ on GaN", "family": "amorphous insulators on GaN and silicon carbide", "design": {"channel": "GaN", "host": "Al", "guest": "Zr", "share": 0.4, "nitrogen": 0.1}, "what": "one periodic stack of amorphous Al₀.₆Zr₀.₄O₁.₄₆N₀.₁₆ and GaN(0001), with two interfaces", "formula": "Al27Ga120Zr18H18N127O75", "method": "Quenched from the melt with the learned potential PET-MAD, and partly relaxed in r²SCAN with the channel's inner planes held. The barriers use this stack's line-up, HSE06 edges for the channel, and dielectric-dependent PBE0 edges for the vibrating glass. The channel is two mirrored halves, whose backs are capped with hydrogen and face each other across a gap.", "check_against_measurements": {"summary": "Barriers for holes were compared with 18 photoemission values from three groups, mostly of simple oxides on GaN. A change of insulator within one group's values was 0.63 eV off, against 1.03 eV for predicting no change, but among the metal oxides alone it was hardly better than predicting no change. Barriers for electrons failed the same check (1.6 eV off, no better than no change), and oxynitrides, the interface's own dipole and the other properties are unchecked.", "properties": {"barrier for holes": {"bar": "missed, with an error in a change of 0.63 eV, where 0.5 was allowed and predicting no change gives 1.03", "least_change_taken_as_resolved": "0.65 eV"}}, "failed": {"barrier for electrons": "an error in a change of 1.63 eV, against a bar of 0.50 and 1.60 for predicting no change"}}, "known_limit": "Against 12 measured cases on GaN and SiC, ten of this method's conduction edges were within about 0.8 eV, as often high as low. MgO's was about 3 eV too low, and that of an oxide of Al and Ti 1.5 eV too high. So a change in the barrier for electrons between insulators was no better than predicting none.", "caveats": ["By our own rule, a cell is partly crystallised if its cations' strongest Bragg peak is over half a perfect crystal's. Glassy ones have 0.15 to 0.4 of it, and some lie between.", "The hybrid's gaps of these glasses can miss those of real films by about 2 eV either way. Silica's is 9.9 eV against a measured 8.9 (Afanas'ev and Stesmans, 2000), and MgO's barriers on GaN are 2.3 eV for holes and 0.1 for electrons, against a measured 1.2 and 2.8 (Supardan and colleagues, 2019)."], "against_photoemission": "This very pair wasn't compared. In the check's Al₂O₃ on GaN, the insulator's conduction edge over the channel's valence edge is 0.13 eV above the median of 3 series of measurements (whose values span 0.8 eV), and the barrier for holes is within 0.1 eV of the median of 2 series of measurements (whose values span 0.8 eV). In the check's Al₀.₆₄Ti₀.₃₆O₁.₆₈ on GaN, the insulator's conduction edge over the channel's valence edge is 1.55 eV above one group's measured value, and the barrier for holes is 0.66 eV above one group's measured value. Nitrogen moves the valence edge, and this design may miss by another amount.", "quench_ps": 13.8, "partly_crystallised": false, "strongest_bragg_peak_of_the_cations": 0.255, "barriers_ev": {"electrons": 1.784, "holes": 0.818}, "r2scan_gap_at_one_k_point_ev": 1.849, "largest_force_left_ev_angstrom": 0.059, "structure_from_learned_potential": {"lattice_angstrom": [[9.567, 5.524, 0.0], [-9.567, 5.524, 0.0], [0.0, 0.0, 45.071]], "sites_fractional": [["Ga", 0.9933, 0.4969, 0.6232], ["Ga", 0.165, 0.8339, 0.623], ["Ga", 0.0069, 0.0101, 0.6219], ["Ga", 0.1644, 0.3405, 0.6205], ["Ga", 0.3303, 0.6702, 0.6235], ["Ga", 0.3311, 0.1739, 0.6214], ["Ga", 0.4967, 0.5117, 0.6254], ["Ga", 0.6688, 0.8512, 0.6216], ["Ga", 0.4987, 0.0096, 0.6245], ["Ga", 0.6656, 0.3419, 0.6196], ["Ga", 0.837, 0.6742, 0.6227], ["Ga", 0.8197, 0.1526, 0.6215], ["N", 0.1624, 0.6649, 0.6089], ["N", 0.3302, 0.004, 0.6088], ["N", 0.1686, 0.1753, 0.6072], ["N", 0.3326, 0.5079, 0.608], ["N", 0.4941, 0.8391, 0.6093], ["N", 0.4968, 0.3433, 0.6081], ["N", 0.6682, 0.678, 0.6102], ["N", 0.8413, 0.0022, 0.6059], ["N", 0.663, 0.1712, 0.6084], ["N", 0.8334, 0.5066, 0.6075], ["N", 0.0024, 0.8401, 0.609], ["N", 0.9894, 0.3264, 0.609], ["Ga", 0.1663, 0.6662, 0.5653], ["Ga", 0.333, 0.0003, 0.5653], ["Ga", 0.167, 0.1675, 0.5643], ["Ga", 0.3343, 0.5015, 0.5649], ["Ga", 0.4985, 0.8338, 0.5653], ["Ga", 0.4988, 0.335, 0.5649], ["Ga", 0.6667, 0.6677, 0.5658], ["Ga", 0.8348, 0.0001, 0.5636], ["Ga", 0.6658, 0.1666, 0.5647], ["Ga", 0.834, 0.5012, 0.5645], ["Ga", 0.0004, 0.8342, 0.5652], ["Ga", 0.9984, 0.3323, 0.5651], ["N", 0.0, 0.5, 0.5507], ["N", 0.1667, 0.8333, 0.5507], ["N", 0.0, 0.0, 0.5507], ["N", 0.1667, 0.3333, 0.5507], ["N", 0.3333, 0.6667, 0.5507], ["N", 0.3333, 0.1667, 0.5507], ["N", 0.5, 0.5, 0.5507], ["N", 0.6667, 0.8333, 0.5507], ["N", 0.5, 0.0, 0.5507], ["N", 0.6667, 0.3333, 0.5507], ["N", 0.8333, 0.6667, 0.5507], ["N", 0.8333, 0.1667, 0.5507], ["Ga", 0.0, 0.5, 0.5073], ["Ga", 0.1667, 0.8333, 0.5073], ["Ga", 0.0, 0.0, 0.5073], ["Ga", 0.1667, 0.3333, 0.5073], ["Ga", 0.3333, 0.6667, 0.5073], ["Ga", 0.3333, 0.1667, 0.5073], ["Ga", 0.5, 0.5, 0.5073], ["Ga", 0.6667, 0.8333, 0.5073], ["Ga", 0.5, 0.0, 0.5073], ["Ga", 0.6667, 0.3333, 0.5073], ["Ga", 0.8333, 0.6667, 0.5073], ["Ga", 0.8333, 0.1667, 0.5073], ["N", 0.1667, 0.6667, 0.4931], ["N", 0.3333, 1.0, 0.4931], ["N", 0.1667, 0.1667, 0.4931], ["N", 0.3333, 0.5, 0.4931], ["N", 0.5, 0.8333, 0.4931], ["N", 0.5, 0.3333, 0.4931], ["N", 0.6667, 0.6667, 0.4931], ["N", 0.8333, 1.0, 0.4931], ["N", 0.6667, 0.1667, 0.4931], ["N", 0.8333, 0.5, 0.4931], ["N", 0.0, 0.8333, 0.4931], ["N", 1.0, 0.3333, 0.4931], ["Ga", 0.1667, 0.6667, 0.4496], ["Ga", 0.3333, 1.0, 0.4496], ["Ga", 0.1667, 0.1667, 0.4496], ["Ga", 0.3333, 0.5, 0.4496], ["Ga", 0.5, 0.8333, 0.4496], ["Ga", 0.5, 0.3333, 0.4496], ["Ga", 0.6667, 0.6667, 0.4496], ["Ga", 0.8333, 1.0, 0.4496], ["Ga", 0.6667, 0.1667, 0.4496], ["Ga", 0.8333, 0.5, 0.4496], ["Ga", 0.0, 0.8333, 0.4496], ["Ga", 1.0, 0.3333, 0.4496], ["N", 0.0, 0.5, 0.4354], ["N", 0.1667, 0.8333, 0.4354], ["N", 0.0, 0.0, 0.4354], ["N", 0.1667, 0.3333, 0.4354], ["N", 0.3333, 0.6667, 0.4354], ["N", 0.3333, 0.1667, 0.4354], ["N", 0.5, 0.5, 0.4354], ["N", 0.6667, 0.8333, 0.4354], ["N", 0.5, 0.0, 0.4354], ["N", 0.6667, 0.3333, 0.4354], ["N", 0.8333, 0.6667, 0.4354], ["N", 0.8333, 0.1667, 0.4354], ["Ga", 0.0, 0.5, 0.392], ["Ga", 0.1667, 0.8333, 0.392], ["Ga", 0.0, 0.0, 0.392], ["Ga", 0.1667, 0.3333, 0.392], ["Ga", 0.3333, 0.6667, 0.392], ["Ga", 0.3333, 0.1667, 0.392], ["Ga", 0.5, 0.5, 0.392], ["Ga", 0.6667, 0.8333, 0.392], ["Ga", 0.5, 0.0, 0.392], ["Ga", 0.6667, 0.3333, 0.392], ["Ga", 0.8333, 0.6667, 0.392], ["Ga", 0.8333, 0.1667, 0.392], ["N", 0.1667, 0.6667, 0.3778], ["N", 0.3333, 1.0, 0.3778], ["N", 0.1667, 0.1667, 0.3778], ["N", 0.3333, 0.5, 0.3778], ["N", 0.5, 0.8333, 0.3778], ["N", 0.5, 0.3333, 0.3778], ["N", 0.6667, 0.6667, 0.3778], ["N", 0.8333, 1.0, 0.3778], ["N", 0.6667, 0.1667, 0.3778], ["N", 0.8333, 0.5, 0.3778], ["N", 0.0, 0.8333, 0.3778], ["N", 1.0, 0.3333, 0.3778], ["H", 0.3333, 1.0, 0.3552], ["H", 0.1667, 0.1667, 0.3552], ["H", 0.3333, 0.5, 0.3552], ["H", 0.5, 0.8333, 0.3552], ["H", 0.6667, 0.6667, 0.3552], ["H", 0.6667, 0.1667, 0.3552], ["H", 0.8333, 0.5, 0.3552], ["H", 0.0, 0.8333, 0.3552], ["H", 1.0, 0.3333, 0.3552], ["Ga", 0.9991, 0.4952, 0.0011], ["Ga", 0.1679, 0.8295, 0.9972], ["Ga", 0.0036, 0.9955, 0.0001], ["Ga", 0.1733, 0.3317, 0.0035], ["Ga", 0.3294, 0.661, 0.9971], ["Ga", 0.3354, 0.164, 0.9997], ["Ga", 0.4983, 0.4983, 0.9996], ["Ga", 0.6715, 0.8299, 0.9971], ["Ga", 0.5003, 0.9959, 0.0003], ["Ga", 0.6653, 0.3378, 0.0029], ["Ga", 0.8332, 0.665, 0.9983], ["Ga", 0.8373, 0.1593, 0.0035], ["N", 0.1658, 0.6644, 0.0138], ["N", 0.3336, 0.9958, 0.0137], ["N", 0.1691, 0.1614, 0.0148], ["N", 0.3368, 0.5021, 0.015], ["N", 0.5016, 0.8286, 0.0119], ["N", 0.4968, 0.3324, 0.0153], ["N", 0.6664, 0.6629, 0.0133], ["N", 0.8348, 0.9931, 0.0149], ["N", 0.6695, 0.1666, 0.0134], ["N", 0.8353, 0.5011, 0.0145], ["N", 0.0019, 0.828, 0.0139], ["N", 0.0012, 0.3294, 0.0156], ["Ga", 0.1674, 0.6674, 0.0569], ["Ga", 0.3326, 0.9989, 0.0571], ["Ga", 0.1669, 0.1651, 0.0578], ["Ga", 0.3348, 0.5016, 0.0578], ["Ga", 0.5003, 0.8317, 0.0563], ["Ga", 0.4986, 0.3335, 0.0581], ["Ga", 0.6669, 0.6664, 0.0568], ["Ga", 0.8333, 0.9977, 0.0579], ["Ga", 0.6667, 0.1664, 0.0578], ["Ga", 0.8344, 0.5015, 0.0578], ["Ga", 0.0006, 0.8321, 0.0569], ["Ga", 0.0004, 0.3335, 0.0585], ["N", 0.0, 0.5, 0.0718], ["N", 0.1667, 0.8333, 0.0718], ["N", 0.0, 0.0, 0.0718], ["N", 0.1667, 0.3333, 0.0718], ["N", 0.3333, 0.6667, 0.0718], ["N", 0.3333, 0.1667, 0.0718], ["N", 0.5, 0.5, 0.0718], ["N", 0.6667, 0.8333, 0.0718], ["N", 0.5, 0.0, 0.0718], ["N", 0.6667, 0.3333, 0.0718], ["N", 0.8333, 0.6667, 0.0718], ["N", 0.8333, 0.1667, 0.0718], ["Ga", 0.0, 0.5, 0.1152], ["Ga", 0.1667, 0.8333, 0.1152], ["Ga", 0.0, 0.0, 0.1152], ["Ga", 0.1667, 0.3333, 0.1152], ["Ga", 0.3333, 0.6667, 0.1152], ["Ga", 0.3333, 0.1667, 0.1152], ["Ga", 0.5, 0.5, 0.1152], ["Ga", 0.6667, 0.8333, 0.1152], ["Ga", 0.5, 0.0, 0.1152], ["Ga", 0.6667, 0.3333, 0.1152], ["Ga", 0.8333, 0.6667, 0.1152], ["Ga", 0.8333, 0.1667, 0.1152], ["N", 0.1667, 0.6667, 0.1295], ["N", 0.3333, 1.0, 0.1295], ["N", 0.1667, 0.1667, 0.1295], ["N", 0.3333, 0.5, 0.1295], ["N", 0.5, 0.8333, 0.1295], ["N", 0.5, 0.3333, 0.1295], ["N", 0.6667, 0.6667, 0.1295], ["N", 0.8333, 1.0, 0.1295], ["N", 0.6667, 0.1667, 0.1295], ["N", 0.8333, 0.5, 0.1295], ["N", 0.0, 0.8333, 0.1295], ["N", 1.0, 0.3333, 0.1295], ["Ga", 0.1667, 0.6667, 0.1729], ["Ga", 0.3333, 1.0, 0.1729], ["Ga", 0.1667, 0.1667, 0.1729], ["Ga", 0.3333, 0.5, 0.1729], ["Ga", 0.5, 0.8333, 0.1729], ["Ga", 0.5, 0.3333, 0.1729], ["Ga", 0.6667, 0.6667, 0.1729], ["Ga", 0.8333, 1.0, 0.1729], ["Ga", 0.6667, 0.1667, 0.1729], ["Ga", 0.8333, 0.5, 0.1729], ["Ga", 0.0, 0.8333, 0.1729], ["Ga", 1.0, 0.3333, 0.1729], ["N", 0.0, 0.5, 0.1871], ["N", 0.1667, 0.8333, 0.1871], ["N", 0.0, 0.0, 0.1871], ["N", 0.1667, 0.3333, 0.1871], ["N", 0.3333, 0.6667, 0.1871], ["N", 0.3333, 0.1667, 0.1871], ["N", 0.5, 0.5, 0.1871], ["N", 0.6667, 0.8333, 0.1871], ["N", 0.5, 0.0, 0.1871], ["N", 0.6667, 0.3333, 0.1871], ["N", 0.8333, 0.6667, 0.1871], ["N", 0.8333, 0.1667, 0.1871], ["Ga", 0.0, 0.5, 0.2305], ["Ga", 0.1667, 0.8333, 0.2305], ["Ga", 0.0, 0.0, 0.2305], ["Ga", 0.1667, 0.3333, 0.2305], ["Ga", 0.3333, 0.6667, 0.2305], ["Ga", 0.3333, 0.1667, 0.2305], ["Ga", 0.5, 0.5, 0.2305], ["Ga", 0.6667, 0.8333, 0.2305], ["Ga", 0.5, 0.0, 0.2305], ["Ga", 0.6667, 0.3333, 0.2305], ["Ga", 0.8333, 0.6667, 0.2305], ["Ga", 0.8333, 0.1667, 0.2305], ["N", 0.1667, 0.6667, 0.2447], ["N", 0.3333, 1.0, 0.2447], ["N", 0.1667, 0.1667, 0.2447], ["N", 0.3333, 0.5, 0.2447], ["N", 0.5, 0.8333, 0.2447], ["N", 0.5, 0.3333, 0.2447], ["N", 0.6667, 0.6667, 0.2447], ["N", 0.8333, 1.0, 0.2447], ["N", 0.6667, 0.1667, 0.2447], ["N", 0.8333, 0.5, 0.2447], ["N", 0.0, 0.8333, 0.2447], ["N", 1.0, 0.3333, 0.2447], ["H", 0.3333, 1.0, 0.2673], ["H", 0.1667, 0.1667, 0.2673], ["H", 0.3333, 0.5, 0.2673], ["H", 0.5, 0.8333, 0.2673], ["H", 0.6667, 0.6667, 0.2673], ["H", 0.6667, 0.1667, 0.2673], ["H", 0.8333, 0.5, 0.2673], ["H", 0.0, 0.8333, 0.2673], ["H", 1.0, 0.3333, 0.2673], ["Al", 0.4863, 0.335, 0.9389], ["Al", 0.5248, 0.2109, 0.8272], ["O", 0.6972, 0.5467, 0.7722], ["O", 0.9806, 0.6539, 0.7668], ["O", 0.8099, 0.2535, 0.9102], ["O", 0.9575, 0.586, 0.713], ["O", 0.2816, 0.8981, 0.8306], ["O", 0.7107, 0.0766, 0.7615], ["O", 0.7101, 0.8375, 0.9571], ["O", 0.3237, 0.3154, 0.9146], ["Al", 0.9991, 0.005, 0.789], ["Al", 0.0522, 0.2136, 0.8303], ["O", 0.9974, 0.3911, 0.8625], ["Zr", 0.2356, 0.0254, 0.8548], ["O", 0.8289, 0.198, 0.6935], ["O", 0.8558, 0.6618, 0.8238], ["Zr", 0.1348, 0.6236, 0.9311], ["O", 0.5153, 0.0184, 0.9587], ["O", 0.6396, 0.3404, 0.6602], ["O", 0.2209, 0.0356, 0.9013], ["O", 0.3519, 0.1567, 0.8105], ["Al", 0.5587, 0.5866, 0.7702], ["N", 0.1676, 0.8306, 0.9538], ["N", 0.6657, 0.1693, 0.8267], ["O", 0.5141, 0.5916, 0.8081], ["O", 0.3272, 0.1899, 0.6641], ["O", 0.2123, 0.4057, 0.834], ["Zr", 0.8222, 0.2708, 0.7752], ["O", 0.498, 0.6442, 0.9091], ["O", 0.8373, 0.6759, 0.957], ["O", 0.8517, 0.154, 0.9607], ["Al", 0.4869, 0.2048, 0.6774], ["O", 0.1696, 0.4998, 0.7114], ["O", 0.337, 0.6757, 0.6665], ["O", 0.8812, 0.1242, 0.8637], ["O", 0.5512, 0.955, 0.7078], ["O", 0.7609, 0.4184, 0.8646], ["Al", 0.8614, 0.9788, 0.9358], ["O", 0.1833, 0.8081, 0.7167], ["N", 0.3896, 0.4205, 0.764], ["Zr", 0.5511, 0.8915, 0.7517], ["Zr", 0.3459, 0.8399, 0.6909], ["O", 0.9171, 0.0069, 0.823], ["O", 0.2509, 0.6153, 0.8949], ["O", 0.1169, 0.9364, 0.7915], ["O", 0.9737, 0.4646, 0.6626], ["Zr", 0.6895, 0.6744, 0.9229], ["O", 0.7358, 0.6236, 0.7214], ["O", 0.8358, 0.4273, 0.8051], ["Al", 0.7294, 0.5059, 0.8078], ["O", 0.4555, 0.2004, 0.8632], ["O", 0.7912, 0.3771, 0.7419], ["O", 0.8496, 0.6608, 0.6639], ["Al", 0.7116, 0.0236, 0.6894], ["N", 0.2925, 0.6318, 0.9563], ["O", 0.7511, 0.6878, 0.8771], ["Zr", 0.91, 0.6408, 0.8698], ["O", 0.0011, 0.138, 0.9133], ["Zr", 0.8404, 0.9043, 0.8679], ["Al", 0.1717, 0.1696, 0.9012], ["Al", 0.5179, 0.7359, 0.8243], ["O", 0.4573, 0.0364, 0.6655], ["O", 0.5333, 0.2049, 0.9166], ["Al", 0.1943, 0.2217, 0.6807], ["O", 0.41, 0.9108, 0.9015], ["O", 0.9002, 0.8591, 0.9138], ["O", 0.488, 0.4875, 0.9577], ["Al", 0.8398, 0.3389, 0.8388], ["Zr", 0.3507, 0.3614, 0.8093], ["O", 0.7815, 0.9229, 0.704], ["Zr", 0.1593, 0.2936, 0.7493], ["Zr", 0.0561, 0.7374, 0.8086], ["O", 0.9994, 0.9749, 0.9598], ["O", 0.3588, 0.7461, 0.7323], ["O", 0.6523, 0.3463, 0.9621], ["O", 0.0384, 0.0607, 0.6621], ["O", 0.9953, 0.6783, 0.9102], ["Al", 0.9622, 0.9969, 0.6971], ["Al", 0.0167, 0.7442, 0.6903], ["O", 0.9134, 0.2386, 0.8141], ["O", 0.3629, 0.1717, 0.959], ["Zr", 0.1507, 0.648, 0.7434], ["Al", 0.7931, 0.8068, 0.7322], ["Al", 0.4104, 0.3171, 0.7331], ["O", 0.1686, 0.3313, 0.9632], ["O", 0.0162, 0.3577, 0.7544], ["Al", 0.8262, 0.5537, 0.7447], ["O", 0.1604, 0.8126, 0.6637], ["O", 0.0745, 0.6328, 0.8455], ["Al", 0.9521, 0.261, 0.8911], ["O", 0.3105, 0.362, 0.7084], ["N", 0.65, 0.8747, 0.8476], ["Zr", 0.6563, 0.5182, 0.6832], ["O", 0.2087, 0.7011, 0.7876], ["O", 0.6107, 0.4592, 0.9106], ["N", 0.4996, 0.5405, 0.6677], ["O", 0.9635, 0.8501, 0.7089], ["Al", 0.2888, 0.0549, 0.7763], ["O", 0.0751, 0.159, 0.7133], ["O", 0.2924, 0.1518, 0.7458], ["O", 0.5607, 0.3846, 0.8191], ["Zr", 0.345, 0.0002, 0.9318], ["Al", 0.7553, 0.0654, 0.8328], ["Zr", 0.6847, 0.201, 0.9434], ["Al", 0.314, 0.5072, 0.6841], ["Al", 0.0119, 0.3104, 0.9496], ["O", 0.7139, 0.9073, 0.904], ["Al", 0.1826, 0.5459, 0.8558], ["O", 0.534, 0.3187, 0.709], ["O", 0.4955, 0.8286, 0.7952], ["O", 0.1527, 0.1609, 0.8597], ["Zr", 0.4935, 0.8011, 0.8859], ["Zr", 0.9494, 0.3942, 0.7024], ["O", 0.3956, 0.9785, 0.7722], ["Al", 0.3561, 0.8567, 0.801], ["O", 0.0907, 0.3953, 0.9161], ["O", 0.6972, 0.9973, 0.6506], ["N", 0.1344, 0.2054, 0.7911], ["O", 0.6161, 0.7444, 0.75], ["Al", 0.9965, 0.8167, 0.9404], ["O", 0.3712, 0.6874, 0.8472], ["O", 0.8893, 0.9209, 0.7604], ["O", 0.0326, 0.8611, 0.8566], ["Al", 0.5982, 0.3272, 0.8856], ["O", 0.1884, 0.3597, 0.6613], ["O", 0.9857, 0.456, 0.9602], ["Zr", 0.3156, 0.492, 0.9296]]}, "structure_after_r2scan": {"lattice_angstrom": [[9.567, 5.524, 0.0], [-9.567, 5.524, 0.0], [0.0, 0.0, 45.071]], "sites_fractional": [["Ga", 0.9939, 0.4959, 0.623], ["Ga", 0.1651, 0.8328, 0.6234], ["Ga", 0.0068, 0.0093, 0.622], ["Ga", 0.1647, 0.3389, 0.6206], ["Ga", 0.3305, 0.6692, 0.6235], ["Ga", 0.3312, 0.1724, 0.6217], ["Ga", 0.4966, 0.5101, 0.6255], ["Ga", 0.6689, 0.8507, 0.622], ["Ga", 0.4992, 0.0083, 0.625], ["Ga", 0.6662, 0.3406, 0.6198], ["Ga", 0.8375, 0.6729, 0.623], ["Ga", 0.8205, 0.1524, 0.622], ["N", 0.1629, 0.6643, 0.6089], ["N", 0.3306, 0.003, 0.6089], ["N", 0.169, 0.1742, 0.6072], ["N", 0.3327, 0.5069, 0.6081], ["N", 0.4945, 0.8384, 0.6094], ["N", 0.4972, 0.3417, 0.6081], ["N", 0.6687, 0.6773, 0.6103], ["N", 0.8412, 0.0019, 0.6061], ["N", 0.6636, 0.17, 0.6085], ["N", 0.8336, 0.5055, 0.6075], ["N", 0.0027, 0.8394, 0.6091], ["N", 0.9904, 0.3258, 0.6089], ["Ga", 0.1664, 0.6662, 0.5655], ["Ga", 0.333, 0.0002, 0.5655], ["Ga", 0.1671, 0.1675, 0.5644], ["Ga", 0.3343, 0.5015, 0.565], ["Ga", 0.4985, 0.8339, 0.5655], ["Ga", 0.4989, 0.3348, 0.5651], ["Ga", 0.6669, 0.6679, 0.566], ["Ga", 0.8349, 0.0002, 0.5638], ["Ga", 0.6658, 0.1665, 0.5649], ["Ga", 0.834, 0.5011, 0.5646], ["Ga", 0.0004, 0.8341, 0.5654], ["Ga", 0.9983, 0.332, 0.5652], ["N", 0.0, 0.5, 0.5507], ["N", 0.1667, 0.8333, 0.5507], ["N", 0.0, 0.0, 0.5507], ["N", 0.1667, 0.3333, 0.5507], ["N", 0.3333, 0.6667, 0.5507], ["N", 0.3333, 0.1667, 0.5507], ["N", 0.5, 0.5, 0.5507], ["N", 0.6667, 0.8333, 0.5507], ["N", 0.5, 0.0, 0.5507], ["N", 0.6667, 0.3333, 0.5507], ["N", 0.8333, 0.6667, 0.5507], ["N", 0.8333, 0.1667, 0.5507], ["Ga", 0.0, 0.5, 0.5073], ["Ga", 0.1667, 0.8333, 0.5073], ["Ga", 0.0, 0.0, 0.5073], ["Ga", 0.1667, 0.3333, 0.5073], ["Ga", 0.3333, 0.6667, 0.5073], ["Ga", 0.3333, 0.1667, 0.5073], ["Ga", 0.5, 0.5, 0.5073], ["Ga", 0.6667, 0.8333, 0.5073], ["Ga", 0.5, 0.0, 0.5073], ["Ga", 0.6667, 0.3333, 0.5073], ["Ga", 0.8333, 0.6667, 0.5073], ["Ga", 0.8333, 0.1667, 0.5073], ["N", 0.1667, 0.6667, 0.4931], ["N", 0.3333, 1.0, 0.4931], ["N", 0.1667, 0.1667, 0.4931], ["N", 0.3333, 0.5, 0.4931], ["N", 0.5, 0.8333, 0.4931], ["N", 0.5, 0.3333, 0.4931], ["N", 0.6667, 0.6667, 0.4931], ["N", 0.8333, 1.0, 0.4931], ["N", 0.6667, 0.1667, 0.4931], ["N", 0.8333, 0.5, 0.4931], ["N", 0.0, 0.8333, 0.4931], ["N", 1.0, 0.3333, 0.4931], ["Ga", 0.1667, 0.6667, 0.4496], ["Ga", 0.3333, 1.0, 0.4496], ["Ga", 0.1667, 0.1667, 0.4496], ["Ga", 0.3333, 0.5, 0.4496], ["Ga", 0.5, 0.8333, 0.4496], ["Ga", 0.5, 0.3333, 0.4496], ["Ga", 0.6667, 0.6667, 0.4496], ["Ga", 0.8333, 1.0, 0.4496], ["Ga", 0.6667, 0.1667, 0.4496], ["Ga", 0.8333, 0.5, 0.4496], ["Ga", 0.0, 0.8333, 0.4496], ["Ga", 1.0, 0.3333, 0.4496], ["N", 0.0, 0.5, 0.4354], ["N", 0.1667, 0.8333, 0.4354], ["N", 0.0, 0.0, 0.4354], ["N", 0.1667, 0.3333, 0.4354], ["N", 0.3333, 0.6667, 0.4354], ["N", 0.3333, 0.1667, 0.4354], ["N", 0.5, 0.5, 0.4354], ["N", 0.6667, 0.8333, 0.4354], ["N", 0.5, 0.0, 0.4354], ["N", 0.6667, 0.3333, 0.4354], ["N", 0.8333, 0.6667, 0.4354], ["N", 0.8333, 0.1667, 0.4354], ["Ga", 0.0, 0.5, 0.392], ["Ga", 0.1667, 0.8333, 0.392], ["Ga", 0.0, 0.0, 0.392], ["Ga", 0.1667, 0.3333, 0.392], ["Ga", 0.3333, 0.6667, 0.392], ["Ga", 0.3333, 0.1667, 0.392], ["Ga", 0.5, 0.5, 0.392], ["Ga", 0.6667, 0.8333, 0.392], ["Ga", 0.5, 0.0, 0.392], ["Ga", 0.6667, 0.3333, 0.392], ["Ga", 0.8333, 0.6667, 0.392], ["Ga", 0.8333, 0.1667, 0.392], ["N", 0.1667, 0.6667, 0.3778], ["N", 0.3333, 1.0, 0.3778], ["N", 0.1667, 0.1667, 0.3778], ["N", 0.3333, 0.5, 0.3778], ["N", 0.5, 0.8333, 0.3778], ["N", 0.5, 0.3333, 0.3778], ["N", 0.6667, 0.6667, 0.3778], ["N", 0.8333, 1.0, 0.3778], ["N", 0.6667, 0.1667, 0.3778], ["N", 0.8333, 0.5, 0.3778], ["N", 0.0, 0.8333, 0.3778], ["N", 1.0, 0.3333, 0.3778], ["H", 0.3333, 1.0, 0.3552], ["H", 0.1667, 0.1667, 0.3552], ["H", 0.3333, 0.5, 0.3552], ["H", 0.5, 0.8333, 0.3552], ["H", 0.6667, 0.6667, 0.3552], ["H", 0.6667, 0.1667, 0.3552], ["H", 0.8333, 0.5, 0.3552], ["H", 0.0, 0.8333, 0.3552], ["H", 1.0, 0.3333, 0.3552], ["Ga", 0.9994, 0.4953, 0.0013], ["Ga", 0.1677, 0.8288, 0.9972], ["Ga", 0.0034, 0.995, 0.9999], ["Ga", 0.1734, 0.3313, 0.0033], ["Ga", 0.3294, 0.6602, 0.9968], ["Ga", 0.3355, 0.1637, 0.9997], ["Ga", 0.4985, 0.498, 0.9995], ["Ga", 0.6721, 0.8298, 0.9969], ["Ga", 0.5006, 0.9957, 0.0003], ["Ga", 0.6655, 0.3378, 0.0028], ["Ga", 0.8334, 0.6648, 0.9981], ["Ga", 0.8372, 0.1599, 0.0036], ["N", 0.1663, 0.6639, 0.0137], ["N", 0.3339, 0.9955, 0.0136], ["N", 0.169, 0.161, 0.0147], ["N", 0.337, 0.5016, 0.0149], ["N", 0.5022, 0.8284, 0.0119], ["N", 0.4971, 0.3324, 0.0152], ["N", 0.6668, 0.6628, 0.0131], ["N", 0.8349, 0.9932, 0.0147], ["N", 0.6694, 0.1666, 0.0136], ["N", 0.8355, 0.5011, 0.0144], ["N", 0.0019, 0.8278, 0.0138], ["N", 0.0019, 0.3298, 0.0156], ["Ga", 0.1674, 0.6674, 0.0569], ["Ga", 0.3325, 0.9989, 0.0571], ["Ga", 0.1668, 0.1651, 0.0577], ["Ga", 0.3348, 0.5016, 0.0576], ["Ga", 0.5003, 0.8316, 0.0562], ["Ga", 0.4985, 0.3335, 0.058], ["Ga", 0.6669, 0.6663, 0.0567], ["Ga", 0.8333, 0.9976, 0.0577], ["Ga", 0.6665, 0.1664, 0.0577], ["Ga", 0.8344, 0.5017, 0.0577], ["Ga", 0.0006, 0.832, 0.0568], ["Ga", 0.0006, 0.3336, 0.0585], ["N", 0.0, 0.5, 0.0718], ["N", 0.1667, 0.8333, 0.0718], ["N", 0.0, 0.0, 0.0718], ["N", 0.1667, 0.3333, 0.0718], ["N", 0.3333, 0.6667, 0.0718], ["N", 0.3333, 0.1667, 0.0718], ["N", 0.5, 0.5, 0.0718], ["N", 0.6667, 0.8333, 0.0718], ["N", 0.5, 0.0, 0.0718], ["N", 0.6667, 0.3333, 0.0718], ["N", 0.8333, 0.6667, 0.0718], ["N", 0.8333, 0.1667, 0.0718], ["Ga", 0.0, 0.5, 0.1152], ["Ga", 0.1667, 0.8333, 0.1152], ["Ga", 0.0, 0.0, 0.1152], ["Ga", 0.1667, 0.3333, 0.1152], ["Ga", 0.3333, 0.6667, 0.1152], ["Ga", 0.3333, 0.1667, 0.1152], ["Ga", 0.5, 0.5, 0.1152], ["Ga", 0.6667, 0.8333, 0.1152], ["Ga", 0.5, 0.0, 0.1152], ["Ga", 0.6667, 0.3333, 0.1152], ["Ga", 0.8333, 0.6667, 0.1152], ["Ga", 0.8333, 0.1667, 0.1152], ["N", 0.1667, 0.6667, 0.1295], ["N", 0.3333, 1.0, 0.1295], ["N", 0.1667, 0.1667, 0.1295], ["N", 0.3333, 0.5, 0.1295], ["N", 0.5, 0.8333, 0.1295], ["N", 0.5, 0.3333, 0.1295], ["N", 0.6667, 0.6667, 0.1295], ["N", 0.8333, 1.0, 0.1295], ["N", 0.6667, 0.1667, 0.1295], ["N", 0.8333, 0.5, 0.1295], ["N", 0.0, 0.8333, 0.1295], ["N", 1.0, 0.3333, 0.1295], ["Ga", 0.1667, 0.6667, 0.1729], ["Ga", 0.3333, 1.0, 0.1729], ["Ga", 0.1667, 0.1667, 0.1729], ["Ga", 0.3333, 0.5, 0.1729], ["Ga", 0.5, 0.8333, 0.1729], ["Ga", 0.5, 0.3333, 0.1729], ["Ga", 0.6667, 0.6667, 0.1729], ["Ga", 0.8333, 1.0, 0.1729], ["Ga", 0.6667, 0.1667, 0.1729], ["Ga", 0.8333, 0.5, 0.1729], ["Ga", 0.0, 0.8333, 0.1729], ["Ga", 1.0, 0.3333, 0.1729], ["N", 0.0, 0.5, 0.1871], ["N", 0.1667, 0.8333, 0.1871], ["N", 0.0, 0.0, 0.1871], ["N", 0.1667, 0.3333, 0.1871], ["N", 0.3333, 0.6667, 0.1871], ["N", 0.3333, 0.1667, 0.1871], ["N", 0.5, 0.5, 0.1871], ["N", 0.6667, 0.8333, 0.1871], ["N", 0.5, 0.0, 0.1871], ["N", 0.6667, 0.3333, 0.1871], ["N", 0.8333, 0.6667, 0.1871], ["N", 0.8333, 0.1667, 0.1871], ["Ga", 0.0, 0.5, 0.2305], ["Ga", 0.1667, 0.8333, 0.2305], ["Ga", 0.0, 0.0, 0.2305], ["Ga", 0.1667, 0.3333, 0.2305], ["Ga", 0.3333, 0.6667, 0.2305], ["Ga", 0.3333, 0.1667, 0.2305], ["Ga", 0.5, 0.5, 0.2305], ["Ga", 0.6667, 0.8333, 0.2305], ["Ga", 0.5, 0.0, 0.2305], ["Ga", 0.6667, 0.3333, 0.2305], ["Ga", 0.8333, 0.6667, 0.2305], ["Ga", 0.8333, 0.1667, 0.2305], ["N", 0.1667, 0.6667, 0.2447], ["N", 0.3333, 1.0, 0.2447], ["N", 0.1667, 0.1667, 0.2447], ["N", 0.3333, 0.5, 0.2447], ["N", 0.5, 0.8333, 0.2447], ["N", 0.5, 0.3333, 0.2447], ["N", 0.6667, 0.6667, 0.2447], ["N", 0.8333, 1.0, 0.2447], ["N", 0.6667, 0.1667, 0.2447], ["N", 0.8333, 0.5, 0.2447], ["N", 0.0, 0.8333, 0.2447], ["N", 1.0, 0.3333, 0.2447], ["H", 0.3333, 1.0, 0.2673], ["H", 0.1667, 0.1667, 0.2673], ["H", 0.3333, 0.5, 0.2673], ["H", 0.5, 0.8333, 0.2673], ["H", 0.6667, 0.6667, 0.2673], ["H", 0.6667, 0.1667, 0.2673], ["H", 0.8333, 0.5, 0.2673], ["H", 0.0, 0.8333, 0.2673], ["H", 1.0, 0.3333, 0.2673], ["Al", 0.487, 0.3324, 0.9391], ["Al", 0.5235, 0.2068, 0.8275], ["O", 0.6963, 0.5442, 0.7724], ["O", 0.9801, 0.6503, 0.7668], ["O", 0.8054, 0.2483, 0.9093], ["O", 0.9543, 0.5813, 0.7129], ["O", 0.2792, 0.8946, 0.8307], ["O", 0.7116, 0.0751, 0.7613], ["O", 0.7102, 0.8358, 0.9568], ["O", 0.3216, 0.3119, 0.9144], ["Al", 0.0001, 0.0029, 0.7889], ["Al", 0.0491, 0.2085, 0.8307], ["O", 0.9955, 0.387, 0.8623], ["Zr", 0.234, 0.0224, 0.855], ["O", 0.8288, 0.1959, 0.694], ["O", 0.8554, 0.657, 0.8239], ["Zr", 0.1348, 0.621, 0.931], ["O", 0.5148, 0.0178, 0.9589], ["O", 0.6392, 0.3387, 0.6602], ["O", 0.2183, 0.0313, 0.9016], ["O", 0.3501, 0.1525, 0.8106], ["Al", 0.5569, 0.5834, 0.7705], ["N", 0.1667, 0.8271, 0.9539], ["N", 0.6625, 0.1635, 0.8276], ["O", 0.5115, 0.5866, 0.8083], ["O", 0.3274, 0.1883, 0.6641], ["O", 0.2122, 0.4019, 0.8347], ["Zr", 0.8243, 0.2696, 0.7749], ["O", 0.4984, 0.6403, 0.9084], ["O", 0.8369, 0.6734, 0.9568], ["O", 0.8506, 0.158, 0.9611], ["Al", 0.4873, 0.2031, 0.6778], ["O", 0.1706, 0.4987, 0.7106], ["O", 0.3373, 0.6738, 0.6663], ["O", 0.8819, 0.121, 0.8635], ["O", 0.5493, 0.9514, 0.7081], ["O", 0.7591, 0.415, 0.8646], ["Al", 0.8615, 0.9745, 0.9352], ["O", 0.1799, 0.8016, 0.717], ["N", 0.3877, 0.4171, 0.764], ["Zr", 0.5499, 0.8904, 0.7522], ["Zr", 0.344, 0.835, 0.6915], ["O", 0.9195, 0.0027, 0.823], ["O", 0.2528, 0.6113, 0.8949], ["O", 0.1169, 0.9333, 0.7909], ["O", 0.9739, 0.461, 0.6621], ["Zr", 0.6892, 0.6721, 0.9226], ["O", 0.7354, 0.6218, 0.7216], ["O", 0.8334, 0.4218, 0.8052], ["Al", 0.7283, 0.5017, 0.8079], ["O", 0.4531, 0.1975, 0.8633], ["O", 0.788, 0.3733, 0.7421], ["O", 0.849, 0.6575, 0.6639], ["Al", 0.7101, 0.0217, 0.6899], ["N", 0.294, 0.6307, 0.9559], ["O", 0.7521, 0.6842, 0.8771], ["Zr", 0.9092, 0.6362, 0.8697], ["O", 0.9993, 0.1362, 0.9137], ["Zr", 0.8417, 0.9004, 0.8673], ["Al", 0.1692, 0.165, 0.9016], ["Al", 0.5173, 0.7319, 0.8245], ["O", 0.4576, 0.0348, 0.6659], ["O", 0.5312, 0.202, 0.9165], ["Al", 0.1943, 0.2196, 0.6809], ["O", 0.408, 0.9074, 0.9019], ["O", 0.9018, 0.8568, 0.9134], ["O", 0.4866, 0.4843, 0.9576], ["Al", 0.8365, 0.3331, 0.839], ["Zr", 0.3491, 0.357, 0.8096], ["O", 0.7812, 0.9214, 0.7043], ["Zr", 0.1601, 0.2929, 0.7495], ["Zr", 0.056, 0.7351, 0.8088], ["O", 0.9981, 0.9724, 0.9596], ["O", 0.357, 0.7431, 0.7327], ["O", 0.6515, 0.3439, 0.962], ["O", 0.0382, 0.0594, 0.6623], ["O", 0.9969, 0.6765, 0.91], ["Al", 0.962, 0.9952, 0.6974], ["Al", 0.0178, 0.7419, 0.6911], ["O", 0.9105, 0.2325, 0.8139], ["O", 0.362, 0.1697, 0.959], ["Zr", 0.1492, 0.6423, 0.7443], ["Al", 0.7915, 0.8045, 0.7326], ["Al", 0.4097, 0.3135, 0.7333], ["O", 0.1678, 0.3297, 0.9631], ["O", 0.0207, 0.364, 0.7543], ["Al", 0.8249, 0.5505, 0.7449], ["O", 0.1598, 0.8094, 0.6639], ["O", 0.074, 0.6284, 0.8453], ["Al", 0.9501, 0.2575, 0.891], ["O", 0.3101, 0.359, 0.7085], ["N", 0.6508, 0.8704, 0.8475], ["Zr", 0.6562, 0.5167, 0.6835], ["O", 0.2083, 0.6969, 0.7881], ["O", 0.61, 0.4559, 0.9106], ["N", 0.4991, 0.5374, 0.6677], ["O", 0.963, 0.848, 0.7089], ["Al", 0.2892, 0.0508, 0.7764], ["O", 0.0753, 0.157, 0.7135], ["O", 0.2949, 0.147, 0.7455], ["O", 0.5593, 0.3799, 0.8189], ["Zr", 0.3437, 0.9976, 0.9321], ["Al", 0.7523, 0.0612, 0.8331], ["Zr", 0.6841, 0.1993, 0.9431], ["Al", 0.3137, 0.5047, 0.6842], ["Al", 0.0116, 0.3108, 0.9498], ["O", 0.714, 0.9026, 0.9036], ["Al", 0.1816, 0.5422, 0.8557], ["O", 0.534, 0.317, 0.7092], ["O", 0.4956, 0.8251, 0.7955], ["O", 0.1496, 0.1564, 0.8602], ["Zr", 0.4925, 0.7986, 0.8861], ["Zr", 0.9506, 0.3929, 0.7021], ["O", 0.395, 0.973, 0.7727], ["Al", 0.3556, 0.8517, 0.8017], ["O", 0.0879, 0.3943, 0.9161], ["O", 0.6976, 0.9958, 0.6511], ["N", 0.1345, 0.204, 0.7909], ["O", 0.6144, 0.7415, 0.7502], ["Al", 0.9965, 0.8132, 0.9401], ["O", 0.3702, 0.6865, 0.8471], ["O", 0.8888, 0.9188, 0.7605], ["O", 0.0324, 0.8563, 0.8561], ["Al", 0.5968, 0.3237, 0.8856], ["O", 0.1899, 0.3572, 0.6612], ["O", 0.9867, 0.4573, 0.9604], ["Zr", 0.316, 0.4891, 0.9292]]}, "definitions": "The barrier for holes is the channel's valence edge less the insulator's, and that for electrons is the insulator's conduction edge less the channel's. By our own rule, the glass's valence edge passes over one filled level for every 20 anions, which in oxides usually puts it 0.2 to 0.7 eV under the highest, and with nitrogen can put it further. Its conduction edge passes over up to as many empty levels that are spread over fewer than ten atoms.", "run_times": ["r²SCAN and HSE06 on the channel's crystal (4 atoms): 11 s on 16 vCPUs (Intel Xeon).", "melt, quench and vibrations of the glass with PET-MAD, 6 runs (118 atoms): 1,166 to 4,016 s each on 4 vCPUs (AMD EPYC, Intel Xeon).", "r²SCAN relaxation of the glass in the DFT code, 6 runs (118 atoms): 136 to 766 s each on 16 vCPUs (AMD EPYC, Intel Xeon).", "levels of the glass in the DFT code, once with HSE06 and twice with dielectric-dependent PBE0, 6 runs (118 atoms): 195 to 764 s each on 16 vCPUs (AMD EPYC, Intel Xeon).", "melt and quench of the insulator on the channel with PET-MAD, 10 runs (295 atoms): 1,204 to 1,750 s each on 16 vCPUs (AMD EPYC, Intel Xeon).", "r²SCAN relaxation of the stack in the DFT code, 10 runs (385 atoms): 396 to 827 s each on 16 vCPUs (Intel Xeon)."]}